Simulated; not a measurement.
{"material": "Al0.67Sc0.33N with Y on 16.7% of the cation sites, as a (0001) film at +3% biaxial strain", "series": ["Wurtzites with 8 Y on cation sites, in a cell of 48 formula units, as a film at +3% strain: the host changes", "Al0.67Sc0.33N with 8 X on cation sites, in a cell of 48 formula units, as a film at +3% strain: the element X changes", "Al0.67Sc0.33N with n Y on cation sites, in a cell of 48 formula units, as a film at +3% strain: the number n changes", "Al0.67Sc0.33N with 8 Y on cation sites, in a cell of 48 formula units, as a film: the strain changes"], "method": "Plane-wave PAW DFT in our DFT code, with static nuclei, in a neutral periodic cell of 48 formula units, Al24Sc16Y8N48. Structures were searched with the learned potential PET-MAD, which also proposed the steps, and relaxed on r²SCAN+rVV10's forces at the k-point (¼, ¼, ¼). Values in r²SCAN, PBEsol and LDA are each relaxed again in that functional, on its own lattice, and HSE06's are single points on the r²SCAN+rVV10 structures. Energies, gaps and charges are taken on four k-points that include Γ, after a search for lower electronic states, which also tries spin in the main method, and in the others if the gap is narrow. A gap is between the last filled and the first empty level there, a defect's included. The smooth cutoff is centred at 570 eV, or 510 eV in HSE06. The film is a bulk cell with no surfaces, whose plane is held at this strain from the same composition's stress-free wurtzite phase (positive is tensile). Its height is free. The cations are in one fixed quasi-random arrangement. Coordinations are Hoppe's effective ones, with their weighted bond lengths. The dopants' and vacancies' sites aren't searched again in the reversed state, so it can differ in energy. Uniform reversal is a climbing elastic band on which the columns of atoms along c are held in step. The atoms are otherwise free. A barrier is its top over the starting state. That top wasn't tested for a second unstable direction, so a lower way may lie beside it. The polarisation is half the charge that a reversal moves along c, by Berry phases. Those phases, and the images' and the reversed state's energies, are at (¼, ¼, ¼). The steepest slope is the field along c at which the band's own path would run downhill throughout. Nothing is relaxed in a field, so it only estimates the intrinsic coercive field. Real films switch by nuclei and moving walls, at lower fields. The free path holds no atoms, and its barrier depends on the cell's size. It was searched with PET-MAD, on which its way between the saddles rests. The other methods have only the saddle that is highest in the main one.", "known_errors": ["The checks against measurements give mean differences, for r²SCAN+rVV10 unless another method is named. Our marks were set beforehand. A value's is in brackets, and changes between compositions or stresses have to be within 50% of their size, with 80% going the right way.", "The polarisation, against the remanent one of AlScN, AlBN, AlYN, AlGdN, GaScN and ZnMgO films: 7% off on 15 values (mark 10%); the changes are 37% off; 6 of 6 go the right way. This met our marks.", "The steepest slope of a uniform reversal's energy against its polarisation, in stress-free cells, against alloy films' coercive fields: 4.0 times as large on 9 values (mark 50%). This missed our marks. In clamped AlScN it's 6 times. Films switch by nuclei and moving walls.", "That slope's relative changes, against those of coercive fields: the changes are 39% off; 12 of 14 go the right way. This met our marks.", "Barriers have no measured values. Other dopants weren't checked, nor the effects of vacancies.", "VASP's r²SCAN+rVV10 differs by 1% on 6 barriers (of 228 meV per formula unit on average).", "In undoped crystals, on 24 barriers (of 409 meV per formula unit on average), the differences from the RPA are 3% for r²SCAN+rVV10, 4% for r²SCAN, 8% for PBEsol, 4% for LDA and 2% for HSE06.", "The free path is searched twice, the second time harder, and the lower sound one is kept. ", "Our DFT code warns that the Berry phases' mesh is coarse, but 2×2×4 k-points changed 7 polarisations by 0.2% at most.", "Another quasi-random arrangement of the dopants changed 12 uniform barriers by 4% on average, and 19 meV per formula unit at most."], "doubts": ["Some of these results are doubtful; see the notes after them."], "starting_state": {"r²SCAN+rVV10": {"a_A": 3.506, "c_A": 4.767, "c_over_a": 1.36, "mean_u": 0.4342, "least_and_most_buckling_of_a_column_A": [0.07, 0.5], "volume_per_cation_site_A3": 25.38, "by_element": {"Al": {"coordination": 3.9, "bond_A": 1.942, "bader_charge_e": 2.48}, "Sc": {"coordination": 4.3, "bond_A": 2.14, "bader_charge_e": 1.89}, "Y": {"coordination": 4.5, "bond_A": 2.273, "bader_charge_e": 1.98}, "N": {"coordination": 3.7, "bond_A": 2.028, "bader_charge_e": -2.2}}, "mean_stress_in_the_plane_GPa": 5.6}, "gap_eV": {"r²SCAN+rVV10": 2.31, "HSE06": 3.08}}, "uniform_reversal": {"by the layered hexagonal structure": {"motion": "Each buckled layer flattens, and buckles the other way.", "barrier_meV_per_formula_unit": {"r²SCAN+rVV10": 65.5, "r²SCAN": 75.2, "HSE06": 63.6}, "polarisation_uC_per_cm2": {"r²SCAN+rVV10": 64.0, "r²SCAN": 67.0}, "steepest_slope_as_a_field_there_and_back_MV_per_cm": {"r²SCAN+rVV10": [9.3, 9.5], "r²SCAN": [10.2, 10.4]}, "reversed_state's_energy_meV_per_formula_unit": {"r²SCAN+rVV10": 1.2, "r²SCAN": 0.8}, "r²SCAN+rVV10": {"anions'_mean_travel_against_the_cations_A": 0.633, "effective_charge_of_an_anion_over_that_travel_e": -3.21, "images": {"charge_switched_uC_per_cm2": [0.0, 5.2, 12.0, 21.0, 32.5, 47.3, 64.8, 82.1, 96.7, 107.4, 116.1, 122.9, 128.0], "energy_meV_per_formula_unit": [0.0, 3.3, 12.1, 25.4, 41.2, 57.4, 64.9, 57.5, 41.6, 26.6, 13.6, 4.5, 1.2], "largest_force_left_eV_per_A": 0.03}}, "top": {"r²SCAN+rVV10": {"a_A": 3.506, "c_A": 4.518, "c_over_a": 1.288, "mean_u": 0.5013, "least_and_most_buckling_of_a_column_A": [-0.05, 0.01], "volume_per_cation_site_A3": 24.05, "by_element": {"Al": {"coordination": 3.9, "bond_A": 1.961, "bader_charge_e": 2.49}, "Sc": {"coordination": 4.7, "bond_A": 2.128, "bader_charge_e": 1.88}, "Y": {"coordination": 4.8, "bond_A": 2.245, "bader_charge_e": 1.95}, "N": {"coordination": 4.1, "bond_A": 2.044, "bader_charge_e": -2.2}}, "mean_stress_in_the_plane_GPa": -3.1}, "gap_eV": {"r²SCAN+rVV10": 1.37, "HSE06": 2.1}}}}, "lowest_free_path_found": {"search": "PET-MAD relaxed 10 paths, towards 1 reversed state. The one that was kept, by its r²SCAN+rVV10 top, began as the route by the layered hexagonal structure, taken by single columns. It has 8 high summits in PET-MAD, of which r²SCAN+rVV10 refined 1.", "barrier_meV_per_formula_unit": {"r²SCAN+rVV10": 22.7, "r²SCAN": 23.3, "PBEsol": 18.0, "LDA": 17.1, "HSE06": 21.9}, "r²SCAN+rVV10": {"barrier_eV_per_cell": 1.09, "barrier_over_the_lowest_uniform_one": 0.35, "columns_at_the_top": {"under a fifth of the way": 4, "on their way": 3, "over four fifths of the way": 17}}, "top": {"r²SCAN+rVV10": {"a_A": 3.506, "c_A": 4.744, "c_over_a": 1.353, "mean_u": 0.536, "least_and_most_buckling_of_a_column_A": [-0.5, 0.47], "volume_per_cation_site_A3": 25.26, "by_element": {"Al": {"coordination": 3.9, "bond_A": 1.939, "bader_charge_e": 2.48}, "Sc": {"coordination": 4.4, "bond_A": 2.141, "bader_charge_e": 1.89}, "Y": {"coordination": 4.6, "bond_A": 2.275, "bader_charge_e": 1.98}, "N": {"coordination": 3.7, "bond_A": 2.025, "bader_charge_e": -2.2}}, "mean_stress_in_the_plane_GPa": 4.3}, "gap_eV": {"r²SCAN+rVV10": 2.04, "HSE06": 2.8}}}, "changes": {"from": "Al0.67Sc0.33N with Y on 16.7% of the cation sites, as a (0001) film at 0% biaxial strain", "the barrier to uniform reversal by the layered hexagonal structure, in meV per formula unit": {"r²SCAN+rVV10": -109.4, "r²SCAN": -112.6, "HSE06": -108.4, "methods_agree_on_the_sign": "yes among these, but there is no value in PBEsol and LDA"}, "the barrier on the lowest free path found, in meV per formula unit": {"r²SCAN+rVV10": -22.9, "r²SCAN": -21.6, "PBEsol": -22.9, "LDA": -23.5, "HSE06": -21.2, "methods_agree_on_the_sign": "yes"}, "the polarisation that reverses by the layered hexagonal structure, in μC/cm²": {"r²SCAN+rVV10": -25.5, "r²SCAN": -24.4, "methods_agree_on_the_sign": "yes among these, but there is no value in PBEsol and LDA"}}, "r²SCAN+rVV10_structure_at_the_top_by_the_layered_hexagonal_structure": {"cell_A": [[10.519, 0.0, 0.0], [0.0, 12.146, 0.0], [0.0, 0.0, 9.035]], "fractional_positions": {"Al": "0.0007 0.0067 0.9892; 0.1650 0.2406 0.9876; 0.9990 0.1571 0.2222; 0.9957 0.0070 0.4783; 0.9949 0.1545 0.7444; 0.1620 0.9287 0.2341; 0.0026 0.5008 0.4780; 0.0008 0.6775 0.7388; 0.1584 0.9257 0.7334; 0.3380 0.1626 0.2295; 0.4992 0.4080 0.2414; 0.5104 0.2483 0.4747; 0.3377 0.4998 0.9891; 0.4943 0.7534 0.9884; 0.4976 0.9197 0.2228; 0.4925 0.7497 0.4773; 0.4949 0.9180 0.7449; 0.8416 0.2382 0.9965; 0.6688 0.1666 0.2223; 0.8325 0.2407 0.4685; 0.6731 0.1620 0.7461; 0.8340 0.9297 0.2262; 0.6631 0.4918 0.4695; 0.8419 0.9285 0.7424", "Sc": "0.1750 0.4077 0.2279; 0.0041 0.4989 0.9870; 0.1660 0.7622 0.9799; 0.1650 0.7631 0.4880; 0.3268 0.9983 0.9874; 0.5000 0.2484 0.9912; 0.3363 0.9951 0.4802; 0.3387 0.1607 0.7367; 0.5025 0.4059 0.7224; 0.3345 0.6724 0.2303; 0.3400 0.5035 0.4764; 0.3308 0.6741 0.7352; 0.6662 0.0015 0.9850; 0.8378 0.4022 0.2375; 0.8311 0.7659 0.9830; 0.6547 0.6719 0.2334", "Y": "0.1623 0.2366 0.4800; 0.1685 0.4165 0.7352; 0.9996 0.6731 0.2326; 0.6621 0.0082 0.4841; 0.8413 0.3997 0.7269; 0.6654 0.4938 0.9898; 0.8294 0.7579 0.4868; 0.6600 0.6703 0.7326", "N": "0.9987 0.0006 0.2283; 0.1682 0.2306 0.2219; 0.9792 0.1577 0.4754; 0.1598 0.4225 0.4766; 0.0011 0.0014 0.7407; 0.1521 0.2308 0.7443; 0.0022 0.1640 0.9936; 0.1805 0.4094 0.9906; 0.0043 0.4928 0.2300; 0.1744 0.7736 0.2340; 0.0058 0.6579 0.4906; 0.1521 0.9356 0.4822; 0.9997 0.5222 0.7360; 0.1551 0.7665 0.7339; 0.9986 0.6731 0.9793; 0.1523 0.9295 0.9867; 0.3338 0.0023 0.2324; 0.5004 0.2456 0.2330; 0.3596 0.1654 0.4812; 0.5086 0.4051 0.4758; 0.3303 0.9892 0.7357; 0.5171 0.2358 0.7364; 0.3260 0.1684 0.9859; 0.4825 0.4142 0.9878; 0.3476 0.4957 0.2356; 0.4945 0.7655 0.2272; 0.3364 0.6757 0.4820; 0.4948 0.9002 0.4810; 0.3461 0.5062 0.7293; 0.4891 0.7672 0.7407; 0.3382 0.6619 0.9855; 0.4955 0.9089 0.9883; 0.6622 0.0035 0.2271; 0.8371 0.2303 0.2294; 0.6698 0.1876 0.4737; 0.8415 0.4100 0.4735; 0.6631 0.9998 0.7435; 0.8358 0.2180 0.7379; 0.6791 0.1719 0.9956; 0.8476 0.3944 0.9889; 0.6592 0.4882 0.2452; 0.8192 0.7728 0.2285; 0.6421 0.6554 0.4737; 0.8474 0.9324 0.4852; 0.6652 0.4907 0.7252; 0.8468 0.7693 0.7419; 0.6541 0.6786 0.9894; 0.8444 0.9348 0.9851"}}, "notes_on_the_results": {"doubts": ["In PBEsol, the reversed state of the route by the layered hexagonal structure had 1 of its 24 columns turn back. It ended with a mean buckling of 0.26 Å the reversed way, 6 columns flat, and its atoms 0.17 Å rms sideways from their sites.", "In LDA, the reversed state of the route by the layered hexagonal structure had 1 of its 24 columns turn back. It ended with a mean buckling of 0.23 Å the reversed way, 8 columns flat, and its atoms 0.17 Å rms sideways from their sites."]}, "run_times": ["one route's r²SCAN+rVV10 relaxations and elastic bands in our DFT code, with starts and steps from PET-MAD (96 atoms): 757 s on 8 vCPUs (AMD EPYC 9755).", "a search for paths with PET-MAD, and its r²SCAN+rVV10 saddles in our DFT code, 2 runs (96 atoms): 2,523 to 4,749 s each on 16 vCPUs (AMD EPYC 9755, Intel Xeon 6975P-C).", "r²SCAN+rVV10 single points in our DFT code, with a search for lower electronic states and Bader charges (96 atoms): 677 s on 8 vCPUs (AMD EPYC 9755).", "the phases, bands and saddle relaxed again in r²SCAN, in our DFT code, with steps from PET-MAD (96 atoms): 810 s on 8 vCPUs (AMD EPYC 9755).", "r²SCAN single points in our DFT code, with a search for lower electronic states (96 atoms): 219 s on 8 vCPUs (AMD EPYC 9755).", "the phases, bands and saddle relaxed again in PBEsol, in our DFT code, with steps from PET-MAD (96 atoms): 187 s on 8 vCPUs (AMD EPYC 9755).", "PBEsol single points in our DFT code, with a search for lower electronic states (96 atoms): 45 s on 8 vCPUs (AMD EPYC 9755).", "the phases, bands and saddle relaxed again in LDA, in our DFT code, with steps from PET-MAD (96 atoms): 223 s on 8 vCPUs (AMD EPYC 9755).", "LDA single points in our DFT code, with a search for lower electronic states (96 atoms): 41 s on 8 vCPUs (AMD EPYC 9755).", "HSE06 single points in our DFT code, with a search for lower electronic states (96 atoms): 63 s on one H100.", "r²SCAN+rVV10 single points in our DFT code, with a search for lower electronic states and Berry phases (96 atoms): 620 s on 8 vCPUs (AMD EPYC 9755).", "r²SCAN single points in our DFT code, with a search for lower electronic states and Berry phases (96 atoms): 495 s on 8 vCPUs (AMD EPYC 9755)."]}